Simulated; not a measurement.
{"material": "Sb(0001) on SiO₂(100) (rutile structure)", "family": "metal films on oxides and halides", "design": {"metal": "Sb(0001)", "substrate": "r-SiO2(100)"}, "interface": "Sb(0001) on SiO₂(100) (rutile structure)", "metal_structure": "α-arsenic", "model": "A clean film on a clean face, at 0 K. It is strained to a common cell with at least six of its atoms to a layer, and never to a smaller one or a multiple of that, even where the two lattices match, so it usually meets the face at many different sites. The work of adhesion is the work to part them, or twice the metal's surface energy if that is less. The contact angle follows from it by the Young–Dupré equation.", "method": "r²SCAN+rVV10 with PAW at 450 eV, in the DFT code. The learned potential PET-MAD searched for the face's reconstruction and the film's placing, and DFT relaxed the lowest that it found, with the ceramic's lower half held and the film's outer layers rigid. There is no dipole correction. Each material's crystal and surface energy, and an insulator's band edges, were calculated once beforehand, and aren't among this design's timed runs.", "check_against_measurements": {"summary": "The work of adhesion was compared with published wetting, mostly read at second hand (Harding 1970, Ogino 1973, Li 1992, Gladkikh 2015, and others). Nearly all is of liquid drops, whose works were divided by 0.78, the median ratio of the liquids' measured tensions to the calculated surface energies. On 46 pairs, changes were 0.73 J/m² off, against 0.84 for predicting none, but changes of substrate alone were no better than predicting none, and Fe, Co and Ni on silica came out about 1 J/m² too low. So the least change is supported only for a change of metal. A single contact angle, fitted to all pairs, does better, at 0.60. Pairs that reacted in the laboratory were left out, though some are allowed here, such as Ti on MgO. The angle was not scored, and the height and the barrier are unchecked. Three pairs that were found later, on Y₂O₃ and BaTiO₃, were missed by 0.4 to 0.6 J/m², and leave those figures nearly as they are. Only 16 of the listed crystals were compared, so the rest are unchecked, as are films of Sb, Bi and compounds.", "properties": {"work of adhesion": {"bar": "missed, with an error in a change of 0.73 J/m² where at most 0.45 was allowed, and 73% of signs right where 80% were needed", "least_change_taken_as_resolved": "0.8 J/m²"}}, "failed": {"a work of adhesion's change between two substrates": "an error in a change of 0.68 J/m², against a bar of 0.45 and 0.60 for predicting no change"}}, "caution": "Some of these results are doubtful; see the notes after them.", "work_of_adhesion_J_per_m2": 0.21, "work_to_part_J_per_m2": 0.21, "work_to_part_before_sides_relax_J_per_m2": 0.21, "work_to_part_by_PET_MAD_J_per_m2": 0.2, "given_back_as_sides_relax_J_per_m2": {"film": 0.0, "ceramic": 0.0}, "contact_angle_degrees": 107, "metal_surface_energy_J_per_m2": 0.3, "ceramic_surface_energy_mean_of_both_faces_J_per_m2": 1.63, "in_the_top_angstrom_of_a_cell_of_the_bare_face": "1 O and 1 Si", "area_angstrom2": 122.5, "film_principal_strains": [0.0129, -0.0677], "angle_as_laid_between_film_shortest_in_plane_bond_and_face_shortest_repeat_degrees": 14.6, "k_mesh": [3, 2, 1], "electron_barrier_with_HSE06_edges_eV": 2.26, "ceramic_HSE06_gap_on_its_mesh_eV": 7.74, "barrier_range_over_the_middle_atoms_eV": 0.07, "barrier_definition": "The bulk's HSE06 conduction edge, lined up on the electrostatic potential at the slab's middle atoms, less the slab's r²SCAN+rVV10 Fermi level. The range is the span of those atoms' line-ups. That span is between single sites of a thin, relaxed slab, and isn't the mean's error. In 173 test designs the innermost atoms alone moved the mean by at most about 0.25 eV.", "bulk_HSE06_and_r2SCAN_edges_seconds_on_16_CPUs": 4, "crystals": ["SiO₂ is indexed in P42/mnm, with a = 4.175 Å, c = 2.668 Å, as DFT relaxed it. It started from the Crystallography Open Database's entry 9005796, which PET-MAD relaxed first.", "Sb is indexed in R-3m, with a = 4.328 Å, c = 11.344 Å, as DFT relaxed it. It started from the Crystallography Open Database's entry 9009655, which PET-MAD relaxed first."], "structure_relaxed_by_PET_MAD": {"cell_angstrom": [[-8.351, 2.668, 0.0], [-4.175, -13.34, 0.0], [0.0, 0.0, 31.655]], "elements": ["O", "O", "O", "O", "O", "O", "O", "O", "O", "O", "O", "Si", "Si", "Si", "Si", "Si", "Si", "Si", "Si", "Si", "Si", "Si", "O", "O", "O", "O", "O", "O", "O", "O", "O", "O", "O", "O", "O", "O", "O", "O", "O", "O", "O", "O", "O", "O", "Si", "Si", "Si", "Si", "Si", "Si", "Si", "Si", "Si", "Si", "Si", "O", "O", "O", "O", "O", "O", "O", "O", "O", "O", "O", "O", "O", "O", "O", "O", "O", "O", "O", "O", "O", "O", "Si", "Si", "Si", "Si", "Si", "Si", "Si", "Si", "Si", "Si", "Si", "O", "O", "O", "O", "O", "O", "O", "O", "O", "O", "O", "O", "O", "O", "O", "O", "O", "O", "O", "O", "O", "O", "Si", "Si", "Si", "Si", "Si", "Si", "Si", "Si", "Si", "Si", "Si", "O", "O", "O", "O", "O", "O", "O", "O", "O", "O", "O", "Sb", "Sb", "Sb", "Sb", "Sb", "Sb", "Sb", "Sb", "Sb", "Sb", "Sb", "Sb", "Sb", "Sb", "Sb", "Sb", "Sb", "Sb", "Sb", "Sb", "Sb", "Sb", "Sb", "Sb", "Sb", "Sb", "Sb", "Sb", "Sb", "Sb", "Sb", "Sb", "Sb", "Sb", "Sb", "Sb", "Sb", "Sb", "Sb", "Sb", "Sb", "Sb", "Sb", "Sb", "Sb", "Sb", "Sb", "Sb"], "positions_angstrom": [[-7.774, -9.339, 5.5], [-11.95, -9.339, 5.5], [-7.774, -6.671, 5.5], [-3.599, -9.339, 5.5], [-7.774, -4.003, 5.5], [-3.599, -6.671, 5.5], [-7.774, -1.336, 5.5], [-3.599, -4.003, 5.5], [-7.774, -12.007, 5.5], [-7.774, 1.332, 5.5], [-3.599, -1.336, 5.5], [-4.075, -10.673, 6.406], [-8.251, -10.673, 6.406], [-4.075, -8.005, 6.406], [-8.251, -8.005, 6.406], [-4.075, -5.337, 6.406], [-8.251, -5.337, 6.406], [-4.075, -2.669, 6.406], [-8.251, -2.669, 6.406], [-12.426, -10.673, 6.406], [-4.075, -0.002, 6.406], [-8.251, -0.002, 6.406], [-5.099, -9.338, 7.15], [-9.274, -9.338, 7.15], [-5.099, -6.67, 7.15], [-9.274, -6.67, 7.15], [-5.099, -4.002, 7.15], [-9.274, -4.002, 7.15], [-5.099, -1.334, 7.15], [-9.274, -1.334, 7.15], [-5.099, -12.006, 7.15], [-5.099, 1.333, 7.15], [-0.924, -1.334, 7.15], [-7.115, -10.672, 7.694], [-11.29, -10.672, 7.694], [-7.115, -8.004, 7.694], [-11.29, -8.004, 7.694], [-7.115, -5.336, 7.694], [-2.939, -8.004, 7.694], [-7.115, -2.668, 7.694], [-2.939, -5.336, 7.694], [-2.939, -0.001, 7.694], [-7.115, -0.001, 7.694], [-2.939, -2.668, 7.694], [-6.256, -9.338, 8.477], [-10.431, -9.338, 8.477], [-6.256, -6.67, 8.477], [-10.431, -6.67, 8.477], [-6.256, -4.002, 8.477], [-10.431, -4.002, 8.477], [-6.256, -1.334, 8.477], [-2.08, -4.002, 8.477], [-6.256, -12.006, 8.477], [-6.256, 1.334, 8.477], [-2.08, -1.334, 8.477], [-5.452, -10.672, 9.29], [-9.628, -10.672, 9.29], [-5.452, -8.004, 9.29], [-9.628, -8.004, 9.29], [-5.452, -5.336, 9.29], [-9.628, -5.336, 9.29], [-5.452, -2.668, 9.29], [-9.628, -2.668, 9.29], [-1.277, -0.0, 9.29], [-5.452, -0.0, 9.29], [-1.277, -2.668, 9.29], [-7.538, -9.337, 9.79], [-11.714, -9.338, 9.79], [-7.539, -6.67, 9.791], [-3.362, -9.338, 9.79], [-7.538, -4.002, 9.791], [-3.364, -6.67, 9.79], [-7.538, -1.335, 9.79], [-3.365, -4.002, 9.791], [-7.538, -12.006, 9.789], [-7.539, 1.334, 9.79], [-3.364, -1.335, 9.79], [-4.18, -10.672, 10.574], [-8.354, -10.672, 10.574], [-4.179, -8.004, 10.575], [-8.356, -8.004, 10.575], [-4.182, -5.336, 10.575], [-8.356, -5.337, 10.576], [-4.183, -2.668, 10.575], [-8.355, -2.668, 10.574], [-12.532, -10.671, 10.574], [-4.18, -0.0, 10.573], [-8.356, -0.0, 10.573], [-5.042, -9.337, 11.373], [-9.218, -9.336, 11.374], [-5.044, -6.669, 11.376], [-9.219, -6.67, 11.379], [-5.046, -4.002, 11.379], [-9.219, -4.001, 11.376], [-5.045, -1.334, 11.376], [-9.22, -1.335, 11.374], [-5.043, -12.006, 11.376], [-5.043, 1.333, 11.37], [-0.869, -1.333, 11.374], [-7.202, -10.671, 11.93], [-11.38, -10.671, 11.928], [-7.203, -8.004, 11.932], [-11.377, -8.004, 11.93], [-7.204, -5.335, 11.93], [-3.027, -8.002, 11.93], [-7.204, -2.667, 11.932], [-3.03, -5.335, 11.929], [-3.028, 0.0, 11.928], [-7.205, 0.001, 11.927], [-3.031, -2.667, 11.928], [-6.181, -9.337, 12.645], [-10.359, -9.336, 12.645], [-6.186, -6.671, 12.647], [-10.361, -6.669, 12.652], [-6.188, -4.002, 12.652], [-10.361, -4.001, 12.646], [-6.186, -1.333, 12.648], [-2.012, -4.002, 12.643], [-6.184, -12.005, 12.648], [-6.184, 1.335, 12.639], [-2.011, -1.333, 12.643], [-5.696, -10.67, 13.578], [-9.868, -10.674, 13.57], [-5.696, -8.005, 13.58], [-9.884, -8.006, 13.589], [-5.711, -5.338, 13.589], [-9.878, -5.333, 13.585], [-5.708, -2.667, 13.59], [-9.886, -2.665, 13.584], [-1.535, -0.002, 13.587], [-5.705, 0.004, 13.579], [-1.525, -2.669, 13.573], [-5.244, -0.866, 16.751], [-6.3, -11.572, 16.764], [-7.358, -7.552, 16.662], [-4.2, -4.844, 16.648], [-1.063, -2.168, 16.748], [-10.48, -10.201, 16.767], [-3.188, -8.913, 16.678], [-8.378, -3.544, 16.656], [-2.835, -0.503, 18.344], [-3.884, -11.14, 18.322], [-4.924, -7.14, 18.189], [-1.78, -4.506, 18.233], [-6.998, 0.846, 18.329], [-8.04, -9.797, 18.291], [-9.107, -5.825, 18.211], [-5.969, -3.184, 18.257], [-7.746, -1.561, 20.863], [-4.614, 1.107, 20.863], [-9.834, -8.231, 20.863], [-6.702, -5.563, 20.863], [-3.571, -2.895, 20.863], [-0.439, -0.227, 20.863], [-5.658, -9.565, 20.863], [-2.527, -6.897, 20.863], [-5.31, -1.116, 22.373], [-6.354, -11.788, 22.373], [-7.398, -7.786, 22.373], [-4.266, -5.118, 22.373], [-1.135, -2.45, 22.373], [-10.53, -10.454, 22.373], [-3.223, -9.12, 22.373], [-8.442, -3.784, 22.373], [-2.875, -0.672, 24.644], [-3.918, -11.343, 24.644], [-4.962, -7.342, 24.644], [-1.831, -4.674, 24.644], [-7.05, 0.662, 24.644], [-8.094, -10.009, 24.644], [-9.138, -6.008, 24.644], [-6.006, -3.34, 24.644], [-7.746, -1.561, 26.155], [-4.614, 1.107, 26.155], [-9.834, -8.231, 26.155], [-6.702, -5.563, 26.155], [-3.571, -2.895, 26.155], [-0.439, -0.227, 26.155], [-5.658, -9.565, 26.155], [-2.527, -6.897, 26.155]]}, "structure_relaxed_by_DFT": {"cell_angstrom": [[-8.351, 2.668, 0.0], [-4.175, -13.34, 0.0], [0.0, 0.0, 31.655]], "elements": ["O", "O", "O", "O", "O", "O", "O", "O", "O", "O", "O", "Si", "Si", "Si", "Si", "Si", "Si", "Si", "Si", "Si", "Si", "Si", "O", "O", "O", "O", "O", "O", "O", "O", "O", "O", "O", "O", "O", "O", "O", "O", "O", "O", "O", "O", "O", "O", "Si", "Si", "Si", "Si", "Si", "Si", "Si", "Si", "Si", "Si", "Si", "O", "O", "O", "O", "O", "O", "O", "O", "O", "O", "O", "O", "O", "O", "O", "O", "O", "O", "O", "O", "O", "O", "Si", "Si", "Si", "Si", "Si", "Si", "Si", "Si", "Si", "Si", "Si", "O", "O", "O", "O", "O", "O", "O", "O", "O", "O", "O", "O", "O", "O", "O", "O", "O", "O", "O", "O", "O", "O", "Si", "Si", "Si", "Si", "Si", "Si", "Si", "Si", "Si", "Si", "Si", "O", "O", "O", "O", "O", "O", "O", "O", "O", "O", "O", "Sb", "Sb", "Sb", "Sb", "Sb", "Sb", "Sb", "Sb", "Sb", "Sb", "Sb", "Sb", "Sb", "Sb", "Sb", "Sb", "Sb", "Sb", "Sb", "Sb", "Sb", "Sb", "Sb", "Sb", "Sb", "Sb", "Sb", "Sb", "Sb", "Sb", "Sb", "Sb", "Sb", "Sb", "Sb", "Sb", "Sb", "Sb", "Sb", "Sb", "Sb", "Sb", "Sb", "Sb", "Sb", "Sb", "Sb", "Sb"], "positions_angstrom": [[-7.774, -9.339, 5.5], [-11.95, -9.339, 5.5], [-7.774, -6.671, 5.5], [-3.599, -9.339, 5.5], [-7.774, -4.003, 5.5], [-3.599, -6.671, 5.5], [-7.774, -1.336, 5.5], [-3.599, -4.003, 5.5], [-7.774, -12.007, 5.5], [-7.774, 1.332, 5.5], [-3.599, -1.336, 5.5], [-4.075, -10.673, 6.406], [-8.251, -10.673, 6.406], [-4.075, -8.005, 6.406], [-8.251, -8.005, 6.406], [-4.075, -5.337, 6.406], [-8.251, -5.337, 6.406], [-4.075, -2.669, 6.406], [-8.251, -2.669, 6.406], [-12.426, -10.673, 6.406], [-4.075, -0.002, 6.406], [-8.251, -0.002, 6.406], [-5.099, -9.338, 7.15], [-9.274, -9.338, 7.15], [-5.099, -6.67, 7.15], [-9.274, -6.67, 7.15], [-5.099, -4.002, 7.15], [-9.274, -4.002, 7.15], [-5.099, -1.334, 7.15], [-9.274, -1.334, 7.15], [-5.099, -12.006, 7.15], [-5.099, 1.333, 7.15], [-0.924, -1.334, 7.15], [-7.115, -10.672, 7.694], [-11.29, -10.672, 7.694], [-7.115, -8.004, 7.694], [-11.29, -8.004, 7.694], [-7.115, -5.336, 7.694], [-2.939, -8.004, 7.694], [-7.115, -2.668, 7.694], [-2.939, -5.336, 7.694], [-2.939, -0.001, 7.694], [-7.115, -0.001, 7.694], [-2.939, -2.668, 7.694], [-6.256, -9.338, 8.477], [-10.431, -9.338, 8.477], [-6.256, -6.67, 8.477], [-10.431, -6.67, 8.477], [-6.256, -4.002, 8.477], [-10.431, -4.002, 8.477], [-6.256, -1.334, 8.477], [-2.08, -4.002, 8.477], [-6.256, -12.006, 8.477], [-6.256, 1.334, 8.477], [-2.08, -1.334, 8.477], [-5.452, -10.672, 9.29], [-9.628, -10.672, 9.29], [-5.452, -8.004, 9.29], [-9.628, -8.004, 9.29], [-5.452, -5.336, 9.29], [-9.628, -5.336, 9.29], [-5.452, -2.668, 9.29], [-9.628, -2.668, 9.29], [-1.277, 0.0, 9.29], [-5.452, 0.0, 9.29], [-1.277, -2.668, 9.29], [-7.535, -9.337, 9.774], [-11.711, -9.338, 9.774], [-7.537, -6.67, 9.774], [-3.359, -9.337, 9.774], [-7.537, -4.002, 9.773], [-3.361, -6.67, 9.774], [-7.537, -1.334, 9.772], [-3.363, -4.002, 9.773], [-7.535, -12.006, 9.772], [-7.536, 1.334, 9.773], [-3.362, -1.334, 9.772], [-4.168, -10.672, 10.58], [-8.344, -10.672, 10.58], [-4.169, -8.003, 10.581], [-8.346, -8.003, 10.581], [-4.173, -5.336, 10.58], [-8.347, -5.336, 10.581], [-4.173, -2.669, 10.579], [-8.347, -2.668, 10.579], [-12.522, -10.672, 10.579], [-4.17, -0.001, 10.578], [-8.347, -0.001, 10.579], [-5.033, -9.338, 11.353], [-9.209, -9.337, 11.355], [-5.036, -6.669, 11.357], [-9.21, -6.671, 11.36], [-5.037, -4.002, 11.359], [-9.211, -4.001, 11.356], [-5.036, -1.334, 11.357], [-9.212, -1.335, 11.355], [-5.034, -12.007, 11.357], [-5.034, 1.332, 11.352], [-0.86, -1.334, 11.355], [-7.192, -10.673, 11.915], [-11.37, -10.672, 11.915], [-7.193, -8.004, 11.917], [-11.367, -8.005, 11.914], [-7.195, -5.335, 11.911], [-3.018, -8.003, 11.917], [-7.196, -2.667, 11.912], [-3.02, -5.336, 11.91], [-3.018, -0.001, 11.91], [-7.195, -0.0, 11.909], [-3.022, -2.668, 11.909], [-6.16, -9.337, 12.649], [-10.338, -9.338, 12.649], [-6.168, -6.672, 12.653], [-10.342, -6.67, 12.659], [-6.173, -4.003, 12.653], [-10.342, -4.003, 12.652], [-6.17, -1.335, 12.649], [-1.998, -4.005, 12.646], [-6.166, -12.006, 12.652], [-6.166, 1.334, 12.642], [-1.994, -1.334, 12.646], [-5.668, -10.67, 13.546], [-9.837, -10.675, 13.537], [-5.665, -8.006, 13.547], [-9.857, -8.008, 13.559], [-5.692, -5.338, 13.558], [-9.846, -5.334, 13.553], [-5.686, -2.667, 13.556], [-9.865, -2.667, 13.555], [-1.512, -0.004, 13.556], [-5.687, 0.003, 13.55], [-1.508, -2.671, 13.543], [-5.222, -0.868, 16.84], [-6.335, -11.577, 16.844], [-7.372, -7.552, 16.717], [-4.17, -4.846, 16.734], [-1.053, -2.186, 16.862], [-10.505, -10.214, 16.841], [-3.196, -8.904, 16.715], [-8.348, -3.531, 16.738], [-2.831, -0.506, 18.435], [-3.9, -11.139, 18.359], [-4.934, -7.151, 18.241], [-1.771, -4.52, 18.328], [-6.986, 0.835, 18.41], [-8.066, -9.801, 18.348], [-9.118, -5.824, 18.256], [-5.95, -3.184, 18.331], [-7.745, -1.558, 20.831], [-4.614, 1.109, 20.831], [-9.833, -8.228, 20.831], [-6.702, -5.56, 20.831], [-3.57, -2.892, 20.831], [-0.438, -0.225, 20.831], [-5.658, -9.562, 20.831], [-2.526, -6.894, 20.831], [-5.31, -1.114, 22.342], [-6.354, -11.786, 22.342], [-7.398, -7.784, 22.342], [-4.266, -5.116, 22.342], [-1.134, -2.448, 22.342], [-10.529, -10.452, 22.342], [-3.222, -9.118, 22.342], [-8.441, -3.782, 22.342], [-2.874, -0.669, 24.613], [-3.918, -11.341, 24.613], [-4.962, -7.339, 24.613], [-1.83, -4.671, 24.613], [-7.05, 0.665, 24.613], [-8.093, -10.007, 24.613], [-9.137, -6.005, 24.613], [-6.006, -3.337, 24.613], [-7.745, -1.558, 26.123], [-4.614, 1.109, 26.123], [-9.833, -8.228, 26.123], [-6.702, -5.56, 26.123], [-3.57, -2.892, 26.123], [-0.438, -0.225, 26.123], [-5.658, -9.562, 26.123], [-2.526, -6.894, 26.123]]}, "notes_on_the_results": {"known_limit": "The work to part is the strained film's, while the metal's surface energy is the unstrained one. The contact angle, the cap on the work of adhesion and any interface energy therefore mix the two, and may be biased where the strain changes the film's area by over 5%, as it does in this cell. The size of that bias wasn't calculated. "}, "run_times": ["search of a film's placings with PET-MAD (180 atoms): 105 s on 16 vCPUs (AMD EPYC).", "r²SCAN+rVV10 relaxation of a slab, 5 runs (48 to 180 atoms): 41 to 474 s each on 16 vCPUs (AMD EPYC).", "r²SCAN+rVV10 levels of a slab (180 atoms): 91 s on 16 vCPUs (AMD EPYC)."]}